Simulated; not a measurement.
{"material": "A free film of non-polar orthorhombic (Pbcn) ZrO2 with (111) faces, 8 layers of cations thick, at its crystal's own lattice, bare", "series": ["A free film of ZrO2 with faces that come from the fluorite cube's {111}, 8 layers of cations thick, at its crystal's own lattice, bare. What changes is the phase and its face.", "A free film of non-polar orthorhombic (Pbcn) ZrO2 with (111) faces, at its crystal's own lattice, bare. What changes is the thickness.", "A free film of a compound in the phase non-polar orthorhombic (Pbcn) with (111) faces, 8 layers of cations thick, at its crystal's own lattice, bare. What changes is the compound."], "method": "Plane-wave PAW DFT in VASP 6.6.1, with static nuclei and a 600 eV cutoff, on a neutral periodic film of Zr32O64 with 14 Å of vacuum and a dipole correction. It was cut from the crystal's r²SCAN+rVV10 structure (indexed on a cell of 5.029, 5.615 and 5.183 Å at 90.0°, 90.0° and 90.0°), with a face of 7.222 × 7.538 Å at 117.7°. Energies are on a 1×2 k-mesh that is shifted off Γ. Levels are on a 2×2 one with Γ, which can miss a band's edge, and so are HSE06's energies, as differences from r²SCAN+rVV10's. One-shot HSE06 is HSE06's energy and levels on r²SCAN+rVV10's orbitals, without self-consistency. There is no vibrational energy, substrate or electrode. The learned potential PET-MAD, with an electrostatic term of ours, relaxed 272 arrangements of a face on 1 cut between the layers of cations, with the inside held, and then 36 whole films. It also relaxed 17 starts made from the forms that like films take at another thickness or strain, in a smaller cell or in a like compound. With steps from PET-MAD, r²SCAN+rVV10 relaxed 4 structures, and this is the lowest that keeps the phase. The others ended -3.07, -3.07 and -3.07 eV from it. No larger cell was searched, and no other phase unless this film or a like one fell into it. Every atom was free, with no symmetry. The other functionals' values are single points on that structure and on its crystal's. By our own marks, a film keeps its phase if at most a twentieth of its middle layers' bonds break, as few are new, and as vectors they lie within 0.35 Å of the crystal's on average. A bond that moves by over 1.2 Å counts as broken.", "known_errors": ["r²SCAN+rVV10's bare surface energies, as means over Wulff shapes, against 17 measured on oxides, nearly all by calorimetry on powders: 28% off on average (our mark is 25%), and 7 are too large in size; the changes between them are 79% off (mark 50%), and 37 of 49 go the right way. This missed our marks. The measurements disagree too: monoclinic ZrO2 has 3.45 J/m² by its heat of solution (Radha et al., 2009), and 1.93 by that of adsorbing water (Drazin and Castro, 2015).", "r²SCAN+rVV10's shifts of the outer atoms, against 18 from diffraction on TiO2, Al2O3, MgO and ZnO: 64% off on average (our mark is 40%), and 12 are too large in size; 16 of 18 have the right sign. This missed our marks.", "The crystals' ionisation energies in HSE06, one-shot or self-consistent, against 9 from photoemission on oxides and GaN: 7% off on average (our mark is 10%), and 3 are too large in size; the changes between them are 71% off (mark 50%), and 24 of 27 go the right way. This missed our marks.", "A search with twice the effort, from another seed, found a lower form, by over 0.02 J/m², in 0 of 40 bare films that keep their phase. The largest gain was 0.00 J/m², or 0% of their mean surface energy.", "The records give the forms so found, but a film with no such start may have missed as much.", "In PBEsol, Quantum ESPRESSO's energies for each area differ from VASP's by 1.1% on average, in 82 of our bare films.", "On average over the 319 of our bare ZrO2 films that had both, one-shot HSE06 differs from self-consistent HSE06 by 0.2% in the energy for each area, +0.05 eV (+0.6%) in the ionisation energy and +0.12 eV (+2.4%) in the gap."], "doubts": ["Some of these results are doubtful; see the notes after them."], "thickness_at_the_crystal's_density_nm": 2.43, "r²SCAN+rVV10_phase": "Of the 114 bonds that its middle has as cut, it has broken 0, and it has made 0 new. As vectors they lie 0.03 Å from the crystal's. The coordination there is 5.8. So it keeps its phase. It is only metastable, as another film that was found lies 3.07 eV a cell (96 meV per cation) lower in r²SCAN+rVV10, at the same lattice. Of the 114 bonds that that one's middle has as cut, it has broken 0, and it has made 18 new. As vectors they lie 0.57 Å from the crystal's. The coordination there is 6.7. So it has left its phase, as it was cut. Of the compound's crystals that we calculated, each turned and strained to fit, the nearest to its middle is monoclinic (P2₁/c), with the atoms a root-mean-square 0.07 Å off, and the next is polar orthorhombic (Pca2₁), at 0.42 Å.", "energies": {"about": "The film's energy over that of its crystal, for the area of its two faces, so it's their mean.", "surface_energy_J_per_m2": {"r²SCAN+rVV10": 1.536, "r²SCAN": 1.321, "PBEsol": 1.24, "LDA": 1.455, "one-shot HSE06": 1.213, "spread_as_percent_of_the_main_value": 21}, "the_compound's_usual_phase": "monoclinic (P2₁/c)", "the_film's_energy_over_that_phase's_crystal_meV_per_cation": {"r²SCAN+rVV10": 431.2, "r²SCAN": 374.3, "PBEsol": 392.6, "LDA": 471.7, "one-shot HSE06": 336.7}, "its_own_crystal's_part_of_that_meV_per_cation": {"r²SCAN+rVV10": 142.5, "r²SCAN": 125.9, "PBEsol": 159.5, "LDA": 198.1, "one-shot HSE06": 108.6}}, "r²SCAN+rVV10_stress": {"about": "The film's stress beyond its crystal's, as the mean of its two faces. It's positive where a face would shrink, and x is along the cell's first axis.", "surface_stress_N_per_m": {"xx": 2.1, "yy": 1.6, "xy": -0.28}}, "levels_eV": {"the_top's_vacuum_over_the_bottom's": {"r²SCAN+rVV10": -0.01, "r²SCAN": -0.01, "PBEsol": -0.01, "LDA": -0.01}, "about_the_edges": "Against the vacuum beside each face. The film's own edges are its last filled and first empty levels, wherever in the film they lie. The crystal's edges are those of the bulk, placed by the mean potential at the middle layers' cations, so they leave out surface states and confinement.", "the_film's_own_edges": {"r²SCAN+rVV10": {"top": {"ionisation_energy": 7.04, "electron_affinity": 2.58}, "bottom": {"ionisation_energy": 7.05, "electron_affinity": 2.59}, "gap": 4.46}, "one-shot HSE06": {"top": {"ionisation_energy": 7.79, "electron_affinity": 2.11}, "bottom": {"ionisation_energy": 7.8, "electron_affinity": 2.12}, "gap": 5.68}}, "the_crystal's_edges": {"r²SCAN+rVV10": {"top": {"ionisation_energy": 7.52, "electron_affinity": 2.43}, "bottom": {"ionisation_energy": 7.53, "electron_affinity": 2.44}, "gap": 5.08}, "one-shot HSE06": {"top": {"ionisation_energy": 8.27, "electron_affinity": 1.93}, "bottom": {"ionisation_energy": 8.28, "electron_affinity": 1.94}, "gap": 6.34}}}, "r²SCAN+rVV10_structure": {"about": "Coordinations are Hoppe's effective ones, with their weighted bond lengths. An anion's charge is Bader's, with its hydrogens'. A face's anions are those down to 1.2 Å under its outer layer of cations.", "space_group_within_0.05_A": "P-1", "its_cut_leaves_two_like_faces": true, "the_crystal": {"coordination": 5.7, "bond_A": 2.096, "bader_charge_e": 2.69, "anions": ["8 O on 3 cations at 2.11 Å, -1.35 e"]}, "layers_of_cations_from_the_top": {"coordination": [4.9, 5.8, 5.8, 5.8, 5.8, 5.8, 5.8, 4.9], "bond_A": [2.067, 2.096, 2.095, 2.096, 2.096, 2.095, 2.096, 2.067], "bader_charge_e": [2.64, 2.69, 2.69, 2.69, 2.69, 2.69, 2.69, 2.64]}, "spacings_between_them_A": [3.047, 3.05, 3.042, 3.042, 3.043, 3.049, 3.047], "their_changes_from_the_crystal's_percent": [0.4, 0.4, 0.2, 0.2, 0.2, 0.4, 0.4], "each_face's_anions_and_any_foreign_ones_inside": {"top": ["3 O on 2 cations at 2.00 Å, -1.27 e", "4 O on 3 cations at 2.14 Å, -1.36 e"], "bottom": ["3 O on 2 cations at 2.00 Å, -1.27 e", "4 O on 3 cations at 2.14 Å, -1.36 e"]}, "cell_A": [[7.222, 0.0, 0.0], [-3.502, 6.675, 0.0], [0.0, 0.0, 37.6]], "fractional_positions": {"O": "0.5074 0.1305 0.8133; 0.1159 0.1527 0.8069; 0.9672 0.4785 0.8049; 0.5317 0.5386 0.7935; 0.3504 0.7605 0.7806; 0.9226 0.8090 0.7644; 0.7793 0.1396 0.7597; 0.3820 0.1721 0.7499; 0.1704 0.4190 0.7337; 0.7745 0.4464 0.7276; 0.6131 0.7725 0.7233; 0.1907 0.8230 0.7071; 0.0098 0.0525 0.6972; 0.5834 0.1020 0.6824; 0.4345 0.4329 0.6780; 0.0337 0.4537 0.6708; 0.8250 0.7106 0.6537; 0.4261 0.7344 0.6452; 0.2774 0.0659 0.6405; 0.8479 0.1123 0.6262; 0.6721 0.3428 0.6157; 0.2435 0.3925 0.6016; 0.0908 0.7198 0.5974; 0.6927 0.7438 0.5898; 0.4845 0.9993 0.5719; 0.0847 0.0233 0.5647; 0.9351 0.3536 0.5600; 0.5052 0.4016 0.5457; 0.3285 0.6318 0.5351; 0.8988 0.6797 0.5208; 0.7496 0.0100 0.5163; 0.3490 0.0335 0.5090; 0.1420 0.2887 0.4910; 0.7413 0.3124 0.4836; 0.5920 0.6428 0.4791; 0.1622 0.6905 0.4649; 0.9854 0.9207 0.4542; 0.5556 0.9689 0.4399; 0.4063 0.2991 0.4352; 0.0062 0.3230 0.4281; 0.7981 0.5784 0.4101; 0.4000 0.6025 0.4026; 0.2471 0.9299 0.3984; 0.8185 0.9796 0.3842; 0.6427 0.2100 0.3737; 0.2131 0.2566 0.3594; 0.0647 0.5880 0.3547; 0.6657 0.6119 0.3462; 0.4570 0.8686 0.3291; 0.0563 0.8896 0.3219; 0.9073 0.2207 0.3176; 0.4808 0.2700 0.3028; 0.2999 0.4995 0.2928; 0.8777 0.5502 0.2766; 0.7162 0.8762 0.2723; 0.3203 0.9035 0.2662; 0.1087 0.1502 0.2500; 0.7113 0.1830 0.2403; 0.5682 0.5138 0.2355; 0.1404 0.5624 0.2194; 0.9589 0.7840 0.2064; 0.5233 0.8444 0.1950; 0.3747 0.1701 0.1931; 0.9829 0.1924 0.1867", "Zr": "0.2328 0.9746 0.7879; 0.1970 0.4267 0.7872; 0.6845 0.3629 0.7831; 0.6622 0.8481 0.7758; 0.8728 0.7243 0.7083; 0.8649 0.2265 0.7079; 0.3294 0.1494 0.6968; 0.3267 0.6455 0.6968; 0.5299 0.5159 0.6258; 0.5283 0.0173 0.6256; 0.9888 0.9367 0.6172; 0.9929 0.4380 0.6168; 0.1847 0.8045 0.5450; 0.1845 0.3044 0.5448; 0.6485 0.7277 0.5360; 0.6486 0.2288 0.5359; 0.8420 0.0934 0.4640; 0.8422 0.5945 0.4639; 0.3062 0.0180 0.4552; 0.3060 0.5177 0.4549; 0.4975 0.8843 0.3831; 0.5019 0.3857 0.3827; 0.9621 0.3051 0.3744; 0.9606 0.8065 0.3742; 0.1612 0.1731 0.3031; 0.1639 0.6770 0.3031; 0.6257 0.0960 0.2921; 0.6178 0.5982 0.2916; 0.8285 0.4744 0.2241; 0.8059 0.9596 0.2168; 0.2934 0.8961 0.2128; 0.2577 0.3479 0.2121"}}, "notes_on_the_results": {"doubts": ["ZrO2's free Pbcn crystal isn't quite a minimum in r²SCAN+rVV10. ", "Any faces with which it leaves its phase are passed over, so its faces needn't be those that it has at other thicknesses.", "No barrier towards the lower film was calculated, so this one may only rest on a shoulder on the way there."]}, "run_times": ["a crystal's r²SCAN+rVV10 relaxation in VASP, with steps from PET-MAD, 10 runs (12 to 24 atoms): 274 to 1,537 s each on 16 vCPUs (AMD EPYC, Intel Xeon).", "a search of the faces with the learned potential PET-MAD, 2 runs (96 atoms): 292 to 543 s each on 16 vCPUs (AMD EPYC).", "a film's r²SCAN+rVV10 relaxation in VASP, with steps from PET-MAD, 11 runs (96 atoms): 890 to 4,928 s each on 32 vCPUs (AMD EPYC, Intel Xeon).", "relaxations with the learned potential PET-MAD, 2 runs (96 atoms): 125 to 159 s each on 8 vCPUs (Intel Xeon).", "a film's single points in VASP, in r²SCAN+rVV10, r²SCAN, PBEsol and the LDA, with Bader's charges by critic2 (96 atoms): 1,789 s on 32 vCPUs (AMD EPYC).", "a film's one-shot HSE06 single point in VASP, after one in r²SCAN+rVV10 (96 atoms): 3,055 s on 32 vCPUs (AMD EPYC).", "a crystal's single points in VASP, in r²SCAN+rVV10, r²SCAN, PBEsol and the LDA, with Bader's charges by critic2 (12 atoms): 238 s on 8 vCPUs (AMD EPYC).", "a crystal's one-shot HSE06 single point in VASP, after one in r²SCAN+rVV10, 3 runs (12 atoms): 197 to 278 s each on 8 vCPUs (AMD EPYC).", "a crystal's single points in VASP, in r²SCAN+rVV10, r²SCAN, PBEsol and the LDA, with Bader's charges by critic2, 2 runs (12 atoms): 179 to 256 s each on 16 vCPUs (AMD EPYC).", "a crystal's r²SCAN+rVV10 relaxation in VASP, with steps from PET-MAD, 2 runs (12 atoms): 330 to 446 s each on 8 vCPUs (Intel Xeon)."]}